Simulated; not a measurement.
{"formula": "Pd2PtSn4", "space_group": "R-3m", "property": "electric field gradients and quadrupole couplings", "method": {"name": "r²SCAN", "program": "our DFT code", "known_error": "These runs use's own PAW data, which differ from the ground state's."}, "notes": ["The gradients are for atoms at rest. Vzz is the tensor's principal value of largest size. A coupling is the size of eQVzz/h, for the isotope's tabulated quadrupole moment Q (Stone, IAEA, INDC(NDS)-0833, 2021). A site's number counts its element's sites in the structure's order.", "Spin–orbit coupling is left out, which can move the gradients at and beside Pt and Sn. In our tests it moved some heavy elements' by next to nothing, and Bi's in Bi₂Se₃ by over half.", "We haven't compared a gradient at Pt with measurement, so the known error doesn't cover it."], "caution": "Some of these results are doubtful; see the notes after them.", "values": {"sites": {"Pd": {"Vzz_1e21_V_per_m2": -4.49, "asymmetry": 0.0, "isotope": "105Pd", "quadrupole_coupling_size_MHz": 71.7, "highest_NQR_line_MHz": 21.5}, "Pt": {"Vzz_1e21_V_per_m2": -17.0, "asymmetry": 0.0, "Vzz_axis": "along c (towards a neighbouring Pd)"}, "Sn1": {"Vzz_1e21_V_per_m2": 3.22, "asymmetry": 0.0}, "Sn2": {"Vzz_1e21_V_per_m2": 12.3, "asymmetry": 0.0}}}, "structure": {"cell": {"a": 4.269, "c": 28.186}, "sites": [["Pd", "6c", 0, 0, 0.0977], ["Pt", "3a", 0, 0, 0], ["Sn", "6c", 0, 0, 0.1987], ["Sn", "6c", 0, 0, 0.3785]], "relaxed_in": "r²SCAN", "starting_structure": "a calculated one from the Alexandria database"}, "ground_state": {"method": "r²SCAN", "program": "our DFT code", "energy_above_hull_meV_per_atom": 24, "magnetic_order": "none"}, "notes_on_the_results": {"notes": ["By Löwdin's projections in our DFT code, Pt's d orbitals hold 9.07 electrons, and dxy + dx²−y² − (dxz + dyz)/2 − dz² is +0.01, with z along the axis of Vzz. These counts move charge from anions to cations, so they compare only between sites with like neighbours, and to about 0.03 electron. A positive imbalance makes Vzz more positive, but uneven p orbitals, which aren't counted, often outweigh it.", "The gradient at Pd and Pt is what is left of large parts that cancel. In our repeats of gradients over 0.3 × 10²¹ V/m² that passed our other checks, our DFT code's and VASP's sizes differed by over a quarter at 3 of 36 sites of Pd.", "At Pd, Sn1 and Sn2, a coarser mesh of k-points may change the gradient by up to a quarter, or by 0.04 × 10²¹ V/m² where it is small."]}, "run_times": {"this_property": ["Our DFT code, r²SCAN single point with electric field gradients (7 atoms, 3,200 k-points): 58 s on 4 vCPUs (Intel Xeon).", "Our DFT code, r²SCAN single point with electric field gradients on a coarser k-mesh as a check (7 atoms, 1,350 k-points): 38 s on 4 vCPUs (Intel Xeon).", "Our DFT code, r²SCAN single point (7 atoms, 722 k-points): 21 s on 4 vCPUs (AMD EPYC).", "Together these used 7.8 vCPU-minutes."]}}